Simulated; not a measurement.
{"formula": "Ba5GaBr5", "space_group": "C2/m", "property": "Bader charges", "method": {"name": "r²SCAN+rVV10, with Bader's analysis of the density", "program": "our DFT code", "known_error": "In our tests on over 100 crystals, our DFT code's and VASP's mean charges of an element differed by 0.01 e in the median, and by about 0.3 e at most, in perchlorates, where our DFT code's match a calculation with all the electrons."}, "notes": ["Sites are numbered by element in the order of the structure's list, and are given only where an element's atoms differ by 0.05 e or more.", "A Bader charge is not an oxidation state: in a salt it's usually smaller, and in an alloy it also counts how the atoms share the space.", "Our own script averages the atoms' charges, and gives any maximum of the density on a bond between two like atoms of a non-metal or metalloid to those atoms.", "Electrons between the atoms, as in an electride, count as an atom's unless the density has a maximum there."], "values": {"mean_charges_e": {"Ba": 1.3, "Ga": -2.19, "Br": -0.87}, "charges_of_unlike_sites_e": {"Ba1": 1.24, "Ba2": 1.32, "Ba3": 1.32}, "mean_basin_volumes_Å3": {"Ba": 31.5, "Ga": 54.6, "Br": 44.9}}, "structure": {"cell": {"a": 15.079, "b": 6.621, "c": 9.544, "beta": 108.67}, "sites": [["Ba", "2a", 0, 0, 0], ["Ba", "4i", 0.3434, 0, 0.6787], ["Ba", "4i", 0.3437, 0, 0.1642], ["Ga", "2b", 0, 0.5, 0], ["Br", "2d", 0, 0.5, 0.5], ["Br", "4i", 0.1725, 0, 0.8342], ["Br", "4i", 0.1787, 0, 0.3392]], "relaxed_in": "r²SCAN+rVV10", "starting_structure": "a calculated one from the Alexandria database"}, "ground_state": {"method": "r²SCAN+rVV10", "program": "our DFT code", "energy_above_hull_meV_per_atom": 45, "magnetic_order": "none"}, "notes_on_the_results": {"notes": ["The basins leave out 3% of the cell, where the density is under 0.001 electrons per bohr³."]}, "run_times": {"this_property": ["Our DFT code, r²SCAN+rVV10 single point with Bader charges (11 atoms, 240 k-points): 25 s on 16 vCPUs (Intel Xeon)."]}}